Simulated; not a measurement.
{"formula": "MgZn7O8", "space_group": "P3m1", "property": "vacancy", "of": {"defect": "O vacancy", "site": ["O", "3d", 0.5001, 0.4999, 0.3796], "charge": 0}, "method": {"name": "r²SCAN supercell, relaxed in a fixed cell", "program": "dft", "known_error": "In 25 pure metals the vacancy's energy was 0.3 eV from the measured one on average and up to 1.1 eV off, and O's in twelve oxides 0.8 eV and up to 1.9; no alloy or metallic compound was checked, and of magnetic compounds only two oxides, whose O vacancies were 0.3 and 0.9 eV too high."}, "notes": ["It is in a supercell of 96 atoms that repeats every 10.4 Å.", "In the compound the chemical potential of O is at most its element's, and wherever it is lower, the vacancy costs less by as much.", "Only the neutral defect was calculated, though in a crystal with a gap a charged one may cost less.", "An element's sites are numbered in the order in which the structure lists them.", "The remaining notes are on the crystal's structure and ground state.", "The gap of an oxide of Zn, Cd, In or tetravalent Sn in r²SCAN is often half the real one."], "values": {"formation_energy_with_its_atom_put_in_its_element_eV": 4.11, "the_same_with_no_atom_moved_eV": 4.51, "element_as": "O₂ molecules", "change_of_net_moment_muB": 0.0}, "structure": {"cell": {"a": 6.478, "c": 5.199}, "sites": [["Mg", "1a", 0, 0, 0], ["Zn", "1b", "1/3", "2/3", 0.4987], ["Zn", "3d", 0.5007, 0.4993, 0.998], ["Zn", "3d", 0.8332, 0.1668, 0.5005], ["O", "1a", 0, 0, 0.3792], ["O", "1b", "1/3", "2/3", 0.8799], ["O", "3d", 0.5001, 0.4999, 0.3796], ["O", "3d", 0.8342, 0.1658, 0.8809]], "relaxed_in": "r²SCAN", "starting_structure": "a calculated one from the Materials Project"}, "ground_state": {"method": "r²SCAN", "program": "dft", "energy_above_hull_meV_per_atom": 12, "magnetic_order": "none"}, "notes_on_the_results": {"notes": ["Of the sites that DFT relaxed, the cheapest is O3.", "Relaxing moves the nearest atoms: 4 Zn by 0.23 Å inwards on average.", "The crystal's gap in r²SCAN is 1.54 eV, and the vacancy leaves no level deep in it, and no free electrons or holes. Its filled levels lie up to about 0.2 eV above the valence band, so any electrons that it frees lie there or lower.", "A learned potential (PET-OMat) gave DFT its first guesses, and found no other low minimum by pushing the atoms around this vacancy. Also relaxed: O2, 0.01 eV higher (its largest move is Zn's 0.25 Å); O4, 0.44 eV higher (its largest move is Zn's 0.27 Å and its shortest new contact is Zn–Zn at 2.74 Å); O1, 0.47 eV higher (its largest move is Zn's 0.25 Å and its shortest new contact is Zn–Zn at 2.81 Å)."]}, "run_times": {"this_property": ["The learned potential PET-OMat, relaxations of a supercell with a vacancy (95 atoms, 4 defect positions): 65 s on 16 vCPUs (AMD EPYC).", "r²SCAN relaxation in a fixed cell, 5 runs (2×2×2 k-mesh): from 28 s (95 atoms, 4 steps) to 53 s (96 atoms, 4 steps) on 16 vCPUs (AMD EPYC), summing to 3.2 min.", "r²SCAN single point, 14 runs (95 atoms): from 15 s (2×2×2 k-mesh) to 68 s (3×3×3 k-mesh) on 16 vCPUs (AMD EPYC), summing to 11 min.", "r²SCAN single point, 2 runs (16 atoms): 8 s (48 k-points) and 14 s (162 k-points) on 4 vCPUs (AMD EPYC).", "Together these used 4.0 vCPU-hours.", "Its runs, timed or not, include those on the perfect crystal, but not any shared ones behind its element's energy."]}}